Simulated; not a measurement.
{"formula": "Ca2BiAs2", "space_group": "P4/mbm", "property": "Bader charges", "method": {"name": "r²SCAN+rVV10, with Bader's analysis of the density", "program": "our DFT code", "known_error": "In our tests on over 100 crystals, our DFT code's and VASP's mean charges of an element differed by 0.01 e in the median, and by about 0.3 e at most, in perchlorates, where our DFT code's match a calculation with all the electrons."}, "notes": ["A Bader charge is not an oxidation state: in a salt it's usually smaller, and in an alloy it also counts how the atoms share the space.", "Our own script averages the atoms' charges, and gives any maximum of the density on a bond between two like atoms of a non-metal or metalloid to those atoms.", "Electrons between the atoms, as in an electride, count as an atom's unless the density has a maximum there.", "The values leave out spin–orbit coupling."], "structure": {"cell": {"a": 7.987, "c": 3.976}, "sites": [["Ca", "4g", 0.1459, 0.6459, 0], ["Bi", "2b", 0, 0, 0.5], ["As", "4h", 0.3398, 0.8398, 0.5]], "relaxed_in": "r²SCAN+rVV10", "starting_structure": "a calculated one from the Alexandria database"}, "values": {"mean_charges_e": {"Ca": 1.41, "Bi": 0.09, "As": -1.45}, "mean_basin_volumes_Å3": {"Ca": 14.2, "Bi": 32.8, "As": 32.7}}, "ground_state": {"method": "r²SCAN+rVV10", "program": "our DFT code", "energy_above_hull_meV_per_atom": 89, "magnetic_order": "none"}, "run_times": {"this_property": ["Our DFT code, r²SCAN+rVV10 single point with Bader charges (10 atoms, 350 k-points): 30 s on 4 vCPUs (AMD EPYC)."]}}